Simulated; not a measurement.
{"formula": "BaB2Se4", "space_group": "Cccm", "property": "electric field gradients and quadrupole couplings", "method": {"name": "r²SCAN+rVV10", "program": "dft", "known_error": "In our tests on 74 crystals, 83 quadrupole couplings of various elements lay typically 10% from the measured ones, and within 25% four times in five, though small ones can be far off."}, "notes": ["The gradients are for atoms at rest. Vzz is the tensor's principal value of largest size. A coupling is the size of eQVzz/h, for the isotope's tabulated quadrupole moment Q (Stone, IAEA, INDC(NDS)-0833, 2021). A site's number counts its element's sites in the structure's order.", "The remaining notes are on the crystal's structure and ground state.", "The crystal lies 16 meV per atom above another structure of this formula, one built by analogy with a form of BaB₂S₄, in space group Cc.", "The gap in r²SCAN+rVV10 is typically 20 to 30% too narrow, by our tests."], "values": {"sites": {"Ba": {"Vzz_1e21_V_per_m2": 7.26, "asymmetry": 0.03, "isotope": "137Ba", "quadrupole_coupling_size_MHz": 41.5, "highest_NQR_line_MHz": 20.7}, "B": {"Vzz_1e21_V_per_m2": -0.113, "asymmetry": 0.2, "Vzz_axis": "at 59° to its shortest bond (to Se)", "isotope": "11B", "quadrupole_coupling_size_MHz": 0.111, "highest_NQR_line_MHz": 0.056}, "Se1": {"Vzz_1e21_V_per_m2": -26.3, "asymmetry": 0.67}, "Se2": {"Vzz_1e21_V_per_m2": -26.5, "asymmetry": 0.67}}}, "structure": {"cell": {"a": 5.542, "b": 11.079, "c": 11.089}, "sites": [["Ba", "4a", 0, 0, 0.25], ["B", "8l", 0.0002, 0.2517, 0], ["Se", "8k", 0.25, 0.25, 0.1393], ["Se", "8l", 0.2495, 0.8894, 0]], "relaxed_in": "r²SCAN+rVV10", "starting_structure": "a calculated one, made by putting other elements into a structure from the Materials Project or the Crystallography Open Database and relaxing it with the learned potential PET-OMat"}, "ground_state": {"method": "r²SCAN+rVV10", "program": "dft", "energy_above_hull_meV_per_atom": 16, "magnetic_order": "none"}, "notes_on_the_results": {"notes": ["By Löwdin's projections, B's p orbital along the axis of Vzz holds 0.75 electrons, and the two across it 0.77 each on average. These counts move charge from anions to cations, so they compare only between sites with like neighbours, and to about 0.03 electron. In our tests an imbalance of under 0.2 electron followed the gradient poorly."]}, "run_times": {"this_property": ["r²SCAN+rVV10 single point with electric field gradients (14 atoms, 144 k-points): 8 s on 16 vCPUs (AMD EPYC).", "r²SCAN+rVV10 single point (14 atoms, 144 k-points): 12 s on 16 vCPUs (AMD EPYC).", "Together these used 5.3 vCPU-minutes."]}}